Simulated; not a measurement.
{"series": "AlH(CH3)2* + TiCl4* → AlH(CH3)2Cl* + TiCl3*, on the clean faces of conductors", "what_changes": "the face", "about": "These values are gathered from the members' own records, and the series may have further members that aren't given here. A pair of members is compared in the methods that have both. The methods disagree on it if two put it in opposite orders, each by more than any stated margin, and it's otherwise too close to tell if one is within that margin. Signs are counted likewise. A percentage is null where the mean size is within the margin. Agreement between methods doesn't show that they're right.", "quantities": [{"quantity": "the reaction's energy, in eV", "methods_and_checks": ["Plane-wave PAW DFT. rev-vdW-DF2 made the structures and vibrations, from starts that learned potentials proposed, and r²SCAN+rVV10, optB88-vdW and RPBE are single points on those structures. optB88-vdW is close kin to rev-vdW-DF2, so their agreement shows little, and RPBE has no dispersion, so it binds large fragments too weakly. A star marks what is adsorbed. Each fragment is alone in its cell on a clean face, where a film that grows is crowded and rough. Energies are electronic, with no zero-point energy unless they say so. Against 9 binding energies of H, O and small molecules on Ru, Rh and Ir, derived from measurements, the mean absolute error was 0.33 eV (29% of the mean size) in rev-vdW-DF2, 0.49 (43%) in r²SCAN+rVV10, 0.33 (29%) in optB88-vdW and 0.29 (25%) in RPBE. In rev-vdW-DF2, all of them were too strong. RPBE's error is mostly that of NH₃ and two alkanes, which it binds too weakly or not at all. In rev-vdW-DF2, 7 differences between them of over 0.2 eV (0.61 on average) were 25% off, and 100% had the right sign. So rev-vdW-DF2 missed our pass mark (0.2 eV and 25%, with differences under 50% off and 85% right in sign). Trends between faces are barely tested. No measured case had a halogen, a precursor or a large ligand, or was on Mo or a compound. In all 26 whole reactions that were checked against tabulated enthalpies (of metal halides, carbonyls and RuO₄), all four methods put the way from the gaseous precursor to the film too far uphill, by a mean 1.6 to 1.9 eV a molecule (47% to 57% of the mean size). Their spread doesn't show this error, and how it's shared among the steps is unknown."], "members": [{"member": "Al₃Ti(110)", "note": "TiCl3* has a moment in r²SCAN+rVV10 that differs from rev-vdW-DF2's by over 2 μB, so that energy may include the slab's own magnetism.", "rev-vdW-DF2": 0.29, "r²SCAN+rVV10": 0.2, "optB88-vdW": 0.29, "RPBE": 0.3}, {"member": "γ-TiAl(110)", "note": "AlH(CH3)2Cl* is 0.19 eV higher in rev-vdW-DF2 in the lowest pose found with no bond past the usual limit. TiCl3* has a moment, but r²SCAN+rVV10 would make the whole slab a magnet. So that method ran without spin, and its energy includes rev-vdW-DF2's change with spin, of -0.01 eV. TiCl3* has a moment in RPBE that differs from rev-vdW-DF2's by over 2 μB, so that energy may include the slab's own magnetism.", "rev-vdW-DF2": 0.35, "r²SCAN+rVV10": 0.33, "optB88-vdW": 0.37, "RPBE": 0.27}], "agreement": {"margin": 0.05, "all methods but RPBE": {"on_each_member's_sign": {"agree": 2, "disagree": 0}, "on_each_pair's_order": {"agree": 1, "disagree": 0}}, "all methods": {"on_each_member's_sign": {"agree": 2, "disagree": 0}, "on_each_pair's_order": {"agree": 0, "disagree": 0, "too_close_to_tell": 1}}, "r²SCAN+rVV10 against rev-vdW-DF2": {"on_each_member's_sign": {"agree": 2, "disagree": 0}, "on_each_pair's_order": {"agree": 1, "disagree": 0}, "mean_difference": -0.055, "mean_absolute_difference_as_percent_of_the_mean_size": 17.2, "mean_absolute_difference_in_changes_between_members_as_percent_of_their_mean_size": 116.7}, "optB88-vdW against rev-vdW-DF2": {"on_each_member's_sign": {"agree": 2, "disagree": 0}, "on_each_pair's_order": {"agree": 1, "disagree": 0}, "mean_difference": 0.01, "mean_absolute_difference_as_percent_of_the_mean_size": 3.1, "mean_absolute_difference_in_changes_between_members_as_percent_of_their_mean_size": 33.3}, "RPBE against rev-vdW-DF2": {"on_each_member's_sign": {"agree": 2, "disagree": 0}, "on_each_pair's_order": {"agree": 0, "disagree": 0, "too_close_to_tell": 1}, "mean_difference": -0.035, "mean_absolute_difference_as_percent_of_the_mean_size": 14.1, "mean_absolute_difference_in_changes_between_members_as_percent_of_their_mean_size": 150.0}}}, {"quantity": "the barrier, as the rise from the reactants to the highest of them, the top and the products, in eV", "methods_and_checks": ["Plane-wave PAW DFT. rev-vdW-DF2 made the structures and vibrations, from starts that learned potentials proposed, and r²SCAN+rVV10, optB88-vdW and RPBE are single points on those structures. optB88-vdW is close kin to rev-vdW-DF2, so their agreement shows little, and RPBE has no dispersion, so it binds large fragments too weakly. A star marks what is adsorbed. Each fragment is alone in its cell on a clean face, where a film that grows is crowded and rough. Energies are electronic, with no zero-point energy unless they say so. Against 15 barriers of small molecules on Ru, Rh, Ir and NiAl, derived from measurements (three are those of functionals that match molecular beams, one of them RPBE), the mean absolute error was 0.41 eV (46% of the mean size) in rev-vdW-DF2, 0.50 (55%) in r²SCAN+rVV10, 0.35 (39%) in optB88-vdW and 0.16 (18%) in RPBE. On average rev-vdW-DF2 put the 7 from the gas 0.56 eV (77%) too low, the 5 splittings on the surface 0.29 eV (31%) too low and the 3 recombinations 0.28 eV (22%) too high. In rev-vdW-DF2, 29 differences between them of over 0.2 eV (0.87 on average) were 58% off, and 86% had the right sign. So rev-vdW-DF2 missed our pass mark (0.2 eV and 25%, with differences under 50% off and 85% right in sign). RPBE met it. Trends between faces are barely tested. No measured case had a halogen, a precursor or a large ligand, or was on Mo or a silicide. In all 26 whole reactions that were checked against tabulated enthalpies (of metal halides, carbonyls and RuO₄), all four methods put the way from the gaseous precursor to the film too far uphill, by a mean 1.6 to 1.9 eV a molecule (47% to 57% of the mean size). Their spread doesn't show this error, and how it's shared among the steps is unknown."], "members": [{"member": "Al₃Ti(110)", "note": "TiCl3* has a moment in r²SCAN+rVV10 that differs from rev-vdW-DF2's by over 2 μB, so that energy may include the slab's own magnetism. The top has a moment in r²SCAN+rVV10 that differs from rev-vdW-DF2's by over 2 μB, so that energy may include the slab's own magnetism. The top had the program's warning on its electronic state: unconfirmed state.", "rev-vdW-DF2": 0.48, "r²SCAN+rVV10": 0.5, "optB88-vdW": 0.44, "RPBE": 0.59}, {"member": "γ-TiAl(110)", "note": "AlH(CH3)2Cl* is 0.19 eV higher in rev-vdW-DF2 in the lowest pose found with no bond past the usual limit. TiCl3* has a moment, but r²SCAN+rVV10 would make the whole slab a magnet. So that method ran without spin, and its energy includes rev-vdW-DF2's change with spin, of -0.01 eV. TiCl3* has a moment in RPBE that differs from rev-vdW-DF2's by over 2 μB, so that energy may include the slab's own magnetism.", "rev-vdW-DF2": 0.94, "r²SCAN+rVV10": 1.13, "optB88-vdW": 0.78, "RPBE": 0.76}], "agreement": {"margin": 0.05, "all methods but RPBE": {"on_each_member's_sign": {"agree": 2, "disagree": 0}, "on_each_pair's_order": {"agree": 1, "disagree": 0}}, "all methods": {"on_each_member's_sign": {"agree": 2, "disagree": 0}, "on_each_pair's_order": {"agree": 1, "disagree": 0}}, "r²SCAN+rVV10 against rev-vdW-DF2": {"on_each_member's_sign": {"agree": 2, "disagree": 0}, "on_each_pair's_order": {"agree": 1, "disagree": 0}, "mean_difference": 0.105, "mean_absolute_difference_as_percent_of_the_mean_size": 14.8, "mean_absolute_difference_in_changes_between_members_as_percent_of_their_mean_size": 37.0}, "optB88-vdW against rev-vdW-DF2": {"on_each_member's_sign": {"agree": 2, "disagree": 0}, "on_each_pair's_order": {"agree": 1, "disagree": 0}, "mean_difference": -0.1, "mean_absolute_difference_as_percent_of_the_mean_size": 14.1, "mean_absolute_difference_in_changes_between_members_as_percent_of_their_mean_size": 26.1}, "RPBE against rev-vdW-DF2": {"on_each_member's_sign": {"agree": 2, "disagree": 0}, "on_each_pair's_order": {"agree": 1, "disagree": 0}, "mean_difference": -0.035, "mean_absolute_difference_as_percent_of_the_mean_size": 20.4, "mean_absolute_difference_in_changes_between_members_as_percent_of_their_mean_size": 63.0}}}]}